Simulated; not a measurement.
{"formula": "Li6CoO4", "space_group": "P4_2/nmc", "property": "phonon spectrum", "method": {"name": "harmonic phonons by finite displacements in r²SCAN+U", "program": "The DFT code for the forces and phonopy 4.13 for the interpolation, with our own scripts for the force constants and sums", "known_error": "In our tests of r²SCAN on magnetic insulators, mostly with a U, the highest optical frequency at Γ, without any longitudinal shift, was typically 1% from the measured one and at worst 35% (17 crystals), and the entropy, which lacks the spins' part, up to 22% too low (4)."}, "notes": ["The force constants are from frozen waves at 6 distinct wavevectors, on a superlattice that is at least 9 Å across.", "Its magnetic state has less symmetry than its space group, as has any distortion that comes with it, which can split modes, and where it makes two kinds of one named point, the softer is listed.", "The LO–TO splitting is from Born charges and ε∞ found by perturbation theory with PBEsol+U, on the crystal as relaxed in PBEsol+U, with a U of 3.32 eV on Co, so the longitudinal modes and the highest frequency are less sure than the rest.", "The optical frequencies at Γ are without the shift of the longitudinal modes.", "On a superlattice under 10 Å across the displacements may be off by 5% or more, since it has few of the long waves on which they rest.", "The sums over the modes are given whether or not the crystal survives to each temperature, and leave out anharmonicity, thermal expansion and the spins' part.", "An instability between the calculated wavevectors could be missed, as could a weak one to a uniform strain.", "The Debye temperature is that of a Debye spectrum with the same mean frequency, and can lie far from the usual one, which rests on the sound waves.", "The dispersion's lines are in the reciprocal axes of the conventional cell, and run from Γ up to the wave that doubles the primitive cell. A point with * is interpolated, which is least sure for the lowest branches, and can make a real mode imaginary. At ζ = 0 the longitudinal modes have their shift for that direction. On a superlattice under 10 Å across, a low mode with * can be off by half or more, as one was in our test of HfVGe. The moments make some equivalent directions unlike. Each line is only one of those, and its indices don't say which.", "The remaining notes are on the crystal's structure and ground state.", "In our tests on oxides, the gap in r²SCAN with a U missed measured ones by 0.5 eV on average, and was about as often too wide as too narrow.", "r²SCAN+U can choose the wrong magnetic order, or give one to a crystal that really has none."], "caution": "The crystal's structure or ground state is in some doubt; see the notes after the results.", "values": {"has_imaginary_modes": false, "highest_frequency_cm-1": 741, "optical_frequencies_at_gamma_cm-1": [153, 175, 175, 212, 213, 216, 216, 221, 247, 247, 258, 268, 268, 279, 289, 292, 302, 309, 309, 315, 315, 346, 346, 368, 375, 395, 395, 397, 398, 400, 402, 402, 406, 430, 439, 447, 457, 457, 463, 463, 470, 482, 482, 490, 498, 505, 528, 528, 529, 529, 572, 582, 582, 594, 594, 603, 655, 655, 672, 688, 688, 688, 696], "highest_longitudinal_frequency_at_gamma_cm-1": 734, "frequencies_at_zone_boundary_cm-1": {"X": [107, 107, 112, 112, 171, 171, 197, 197, 206, 206, 249, 249, 261, 261, 264, 264, 291, 291, 296, 296, 324, 324, 331, 331, 359, 359, 365, 365, 380, 380, 393, 393, 400, 400, 408, 408, 419, 419, 448, 448, 466, 466, 470, 470, 479, 479, 503, 503, 530, 530, 533, 533, 572, 572, 586, 586, 597, 597, 661, 661, 669, 669, 675, 675, 728, 728], "M": [123, 123, 140, 140, 164, 164, 164, 164, 207, 207, 244, 244, 266, 266, 287, 287, 292, 292, 302, 302, 303, 303, 337, 337, 346, 346, 374, 374, 389, 389, 406, 406, 413, 413, 415, 415, 421, 421, 435, 435, 440, 440, 486, 486, 505, 505, 513, 513, 517, 517, 518, 518, 535, 535, 584, 584, 600, 600, 659, 659, 669, 669, 687, 687, 741, 741], "R": [129, 129, 138, 138, 183, 183, 225, 225, 234, 234, 234, 234, 281, 281, 292, 292, 313, 313, 322, 322, 336, 336, 340, 340, 349, 349, 357, 357, 372, 372, 382, 382, 386, 386, 404, 404, 442, 442, 465, 465, 479, 479, 494, 494, 500, 500, 511, 511, 518, 518, 523, 523, 540, 540, 568, 568, 598, 598, 624, 624, 645, 645, 645, 645, 712, 712], "Z": [132, 132, 137, 137, 153, 153, 209, 209, 222, 222, 223, 223, 288, 288, 305, 305, 307, 307, 314, 314, 338, 338, 342, 342, 350, 350, 357, 357, 361, 361, 387, 387, 398, 398, 428, 428, 431, 431, 455, 455, 466, 466, 499, 499, 517, 517, 520, 520, 526, 526, 542, 542, 545, 545, 551, 551, 555, 555, 619, 619, 648, 648, 655, 655, 720, 720], "A": [137, 137, 166, 166, 167, 167, 202, 202, 238, 238, 272, 272, 272, 272, 279, 279, 318, 318, 325, 325, 325, 325, 327, 327, 342, 342, 370, 370, 373, 373, 373, 373, 422, 422, 422, 422, 433, 433, 463, 463, 468, 468, 488, 488, 489, 489, 500, 500, 527, 527, 542, 542, 543, 543, 578, 578, 605, 605, 607, 607, 636, 636, 636, 636, 721, 721]}, "dispersion_cm-1": {"(ζ, 0, 0)": {"ζ = 0": [0, 0, 0, 153, 175, 175, 212, 213, 216, 221, 238, 247, 249, 258, 268, 268, 279, 289, 293, 302, 309, 314, 315, 315, 346, 346, 368, 375, 395, 395, 397, 398, 400, 402, 406, 408, 430, 439, 447, 457, 459, 463, 470, 482, 482, 490, 498, 505, 508, 528, 529, 529, 572, 582, 582, 594, 594, 603, 650, 655, 655, 672, 688, 688, 696, 734], "ζ = 1/4*": [58, 59, 98, 147, 149, 178, 210, 210, 210, 211, 239, 244, 251, 270, 271, 279, 280, 289, 290, 298, 317, 319, 323, 323, 344, 349, 370, 381, 381, 387, 388, 401, 402, 405, 407, 410, 417, 435, 437, 460, 462, 463, 469, 478, 480, 487, 496, 506, 518, 527, 530, 533, 577, 577, 586, 588, 595, 597, 653, 658, 660, 675, 681, 683, 710, 734], "ζ = 1/2": [107, 107, 112, 112, 171, 171, 197, 197, 206, 206, 249, 249, 261, 261, 264, 264, 291, 291, 296, 296, 324, 324, 331, 331, 359, 359, 365, 365, 380, 380, 393, 393, 400, 400, 408, 408, 419, 419, 448, 448, 466, 466, 470, 470, 479, 479, 503, 503, 530, 530, 533, 533, 572, 572, 586, 586, 597, 597, 661, 661, 669, 669, 675, 675, 728, 728]}, "(ζ, ζ, 0)": {"ζ = 0": [0, 0, 0, 153, 175, 175, 212, 213, 216, 221, 238, 247, 249, 258, 268, 268, 279, 289, 293, 302, 309, 314, 315, 315, 346, 346, 368, 375, 395, 395, 397, 398, 400, 402, 406, 408, 430, 439, 447, 457, 459, 463, 470, 482, 482, 490, 498, 505, 508, 528, 529, 529, 572, 582, 582, 594, 594, 603, 650, 655, 655, 672, 688, 688, 696, 734], "ζ = 1/4*": [80, 81, 131, 143, 150, 166, 199, 203, 203, 209, 244, 252, 253, 256, 282, 282, 290, 291, 291, 296, 316, 318, 319, 328, 346, 361, 362, 376, 383, 387, 390, 395, 407, 408, 411, 412, 425, 427, 432, 451, 453, 465, 474, 478, 486, 486, 509, 511, 511, 520, 529, 536, 565, 571, 579, 592, 593, 598, 652, 662, 663, 675, 679, 686, 720, 737], "ζ = 1/2": [123, 123, 140, 140, 164, 164, 164, 164, 207, 207, 244, 244, 266, 266, 287, 287, 292, 292, 302, 302, 303, 303, 337, 337, 346, 346, 374, 374, 389, 389, 406, 406, 413, 413, 415, 415, 421, 421, 435, 435, 440, 440, 486, 486, 505, 505, 513, 513, 517, 517, 518, 518, 535, 535, 584, 584, 600, 600, 659, 659, 669, 669, 687, 687, 741, 741]}, "(0, 0, ζ)": {"ζ = 0": [0, 0, 0, 153, 175, 175, 213, 215, 216, 216, 221, 247, 247, 258, 268, 268, 279, 289, 293, 309, 309, 315, 315, 318, 346, 346, 368, 375, 395, 395, 397, 400, 402, 402, 406, 409, 430, 439, 447, 457, 457, 463, 463, 470, 482, 482, 490, 498, 528, 528, 529, 529, 572, 582, 582, 594, 594, 603, 655, 655, 670, 688, 688, 688, 696, 703], "ζ = 1/4*": [81, 81, 119, 147, 168, 168, 218, 218, 221, 221, 234, 236, 236, 268, 273, 273, 290, 305, 311, 311, 322, 337, 337, 345, 346, 351, 351, 362, 366, 366, 389, 407, 407, 411, 415, 432, 436, 440, 451, 454, 454, 456, 464, 464, 500, 504, 504, 506, 522, 522, 538, 538, 554, 569, 569, 573, 589, 592, 637, 649, 649, 653, 675, 675, 710, 717], "ζ = 1/2": [132, 132, 137, 137, 153, 153, 209, 209, 222, 222, 223, 223, 288, 288, 305, 305, 307, 307, 314, 314, 338, 338, 342, 342, 350, 350, 357, 357, 361, 361, 387, 387, 398, 398, 428, 428, 431, 431, 455, 455, 466, 466, 499, 499, 517, 517, 520, 520, 526, 526, 542, 542, 545, 545, 551, 551, 555, 555, 619, 619, 648, 648, 655, 655, 720, 720]}}, "density_of_states": {"bin_width_cm-1": 40, "percent_of_modes": [0, 0, 2, 5, 3, 6, 7, 8, 9, 9, 9, 8, 8, 7, 7, 2, 7, 2, 1]}, "mean_frequency_cm-1": 409, "mean_frequency_by_element_cm-1": {"Li": 453, "Co": 209, "O": 393}, "debye_temperature_of_the_mean_frequency_K": 784, "widest_gap_cm-1": 8, "branch_groups": [{"branches": 64, "range_cm-1": [0, 688], "kinetic_energy_percent": {"Li": 54, "O": 36}}, {"branches": 2, "range_cm-1": [696, 741], "kinetic_energy_percent": {"Li": 65, "O": 34}}], "zero_point_energy_meV_per_atom": 76.0, "vibrational_free_energy_meV_per_atom": {"50 K": 76, "100 K": 75, "200 K": 70, "298 K": 59, "600 K": -10, "1000 K": -157}, "vibrational_entropy_J_per_K_mol_atoms": {"50 K": 0.3, "100 K": 2.0, "200 K": 8.0, "298 K": 14.3, "600 K": 28.8, "1000 K": 40.9}, "isochoric_heat_capacity_J_per_K_mol_atoms": {"50 K": 1.0, "100 K": 4.7, "200 K": 13.1, "298 K": 18.0, "600 K": 22.8, "1000 K": 24.1}, "isochoric_specific_heat_at_298_K_J_per_g_K": 1.2, "mean_on_site_force_constant_N_per_m": {"Li": 92, "Co": 203, "O": 164}, "rms_displacement_along_one_axis_at_298_K_Å": {"Li": 0.101, "Co": 0.075, "O": 0.079}, "rms_displacement_along_one_axis_at_0_K_Å": {"Li": 0.079, "Co": 0.042, "O": 0.056}, "rms_displacement_by_axis_at_298_K_Å": {"Li": {"c": 0.098, "perpendicular to c": 0.102}, "Co": {"c": 0.082, "perpendicular to c": 0.071}, "O": {"c": 0.078, "perpendicular to c": 0.079}}}, "structure": {"origin_choice": 2, "cell": {"a": 6.503, "c": 4.622}, "sites": [["Li", "4d", 0.25, 0.25, 0.2055], ["Li", "8f", 0.5318, 0.4682, 0.25], ["Co", "2a", 0.75, 0.25, 0.75], ["O", "8g", 0.25, 0.0142, 0.4666]], "relaxed_in": "r²SCAN+U (U = 2.3 eV on Co)", "starting_structure": "a calculated one from the Materials Project"}, "ground_state": {"method": "r²SCAN+U", "program": "dft", "energy_above_hull_meV_per_atom": 0, "magnetic_order": "antiferromagnetic"}, "notes_on_the_results": {"notes": ["The zone's boundary is listed only where a wave doubles the cell. The softest mode there has 49% of its kinetic energy on Co, 32% on O and 19% on Li, and moves the atoms mostly perpendicular to c. Co moves furthest.", "The forces are those of its calculated antiferromagnetic order at 0 K.", "The remaining notes are on the crystal's structure and ground state.", "The lowest calculated mixture of competing phases rests on the fitted energy of Co, with which that metal's compounds are usually off by 0.1 eV for each of its atoms, and seldom by over 0.3. Alloys and other metal-rich compounds of Co are left out in r²SCAN+U, and one of them might lower the mixture."]}, "run_times": {"this_property": ["r²SCAN+U single point, 80 runs (spin-polarised): from 11 s (44 atoms, 32 k-points) to 49 s (88 atoms, 16 k-points) on 16 vCPUs, summing to 41 min.", "PBEsol+U single point, 2 runs (44 atoms, 3×3×3 k-mesh, spin-polarised): 12 to 16 s each on 4 vCPUs (AMD EPYC).", "PBEsol+U single point (44 atoms, 5×5×5 k-mesh, spin-polarised): 13 s on 16 vCPUs (AMD EPYC).", "PBEsol+U search for the lowest filling of the orbitals (44 atoms, 2×2×2 k-mesh, spin-polarised, light settings): 52 s on 4 vCPUs (AMD EPYC).", "PBEsol+U relaxation (44 atoms, 3×3×3 k-mesh, spin-polarised, 5 steps): 12 s on 16 vCPUs (AMD EPYC).", "PBEsol+U single point with band energies, 2 runs (44 atoms, 5×5×5 k-mesh, spin-polarised): 13 s (bands at 3 k-points) and 27 s (bands at 44 k-points) on 16 vCPUs (AMD EPYC).", "PBEsol+U DFPT permittivity and Born charges with their ground state (44 atoms, 45 k-points, further k-points of its own for the field's response, spin-polarised): 56 s on 16 vCPUs (AMD EPYC).", "phonopy, phonon spectrum and thermal properties from given force constants (22 atoms): 3 s on 4 vCPUs (AMD EPYC).", "phonopy, phonon density of states from given force constants (22 atoms): 2 s on 4 vCPUs (AMD EPYC).", "phonopy, phonon dispersion from given force constants (22 atoms): 1 s on 4 vCPUs (AMD EPYC).", "Together these used 12 vCPU-hours."]}}